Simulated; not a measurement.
{"formula": "BaCu(CO3)2", "space_group": "P-1", "property": "effective masses", "method": {"name": "r²SCAN without spin–orbit coupling or phonons, as the bare bands' conductivity masses, averaged over each edge's carriers at 300 K", "program": "The DFT code and BoltzTraP2 26.3.1"}, "notes": ["A carrier's mass is the harmonic mean over directions.", "The distance to the next band is the least at one k-point, among the states within 0.1 eV of the edge.", "The moments are held in their order, which a real crystal may have lost at 300 K. Another order, even of nearly the same energy, can halve or double a heavy mass.", "Values are capped at 50 mₑ. A heavier mass is only rough, and the interpolation's noise can make it far too light.", "The remaining notes are on the crystal's structure and ground state.", "r²SCAN can choose the wrong magnetic order, or give one to a crystal that really has none."], "caution": "Some of these results are doubtful; see the notes after them.", "structure": {"cell": {"a": 4.684, "b": 5.237, "c": 6.278, "alpha": 73.63, "beta": 69.98, "gamma": 67.86}, "sites": [["Ba", "1a", 0, 0, 0], ["Cu", "1h", 0.5, 0.5, 0.5], ["C", "2i", 0.1693, 0.3441, 0.2709], ["O", "2i", 0.1197, 0.5882, 0.7519], ["O", "2i", 0.2436, 0.5428, 0.3023], ["O", "2i", 0.3626, 0.1037, 0.247]], "relaxed_in": "r²SCAN", "starting_structure": "a calculated one from the Alexandria database"}, "values": {"electron_mass_mₑ": 14, "electron_masses_by_direction_mₑ": {"at 8° from a": 5.8, "at 18° from the normal to the ab plane": 38, "at 26° from the normal to the ac plane": "over 50"}, "electron_density_of_states_mass_mₑ": 16, "effective_density_of_conduction_states_at_300_K_per_cm3": 1.6e+21, "distance_to_the_next_conduction_band_of_its_spin_eV": 3.02, "hole_mass_mₑ": 3.6, "hole_masses_by_direction_mₑ": {"at 5° from a": 1.6, "at 13° from the normal to the ab plane": 6.1, "at 3° from the normal to the ac plane": 20}, "hole_density_of_states_mass_mₑ": 4.3, "effective_density_of_valence_states_at_300_K_per_cm3": 2.3e+20, "distance_to_the_next_valence_band_of_its_spin_eV": 0.37}, "ground_state": {"method": "r²SCAN", "program": "dft", "energy_above_hull_meV_per_atom": 17, "magnetic_order": "antiferromagnetic"}, "notes_on_the_results": {"notes": ["Electrons: 5.78 mₑ at 8° from a, 37.9 at 18° from the normal to the ab plane and 130 at 26° from the normal to the ac plane, with a harmonic mean of 14.5. Their density-of-states mass, with all bands and valleys, is 16.3 mₑ. At the edge's own wavevector, the next band of its spin lies 3.84 eV higher. Among the states within 0.1 eV of the edge, that vertical distance falls to about 3.02 eV.", "The gap of these bands, 1.66 eV, is well under HSE06's, 3.94, but HSE06 can overstate the gaps of such compounds, so either may be the nearer.", "The magnetic cell is twice as large as the crystal's primitive cell. That folds the bands, so the next band can be the same one, brought from another wavevector.", "The remaining notes are on the crystal's structure and ground state.", "The crystal's relaxation began in space group R-3 with 10 atoms in the primitive cell, and didn't keep that symmetry.", "Without a U, the gap in r²SCAN of a compound with moments on an open d shell can be several times too narrow."], "on_the_method": {"known_error": "We have no test on magnets or on bands as narrow as its electrons' and holes', whose masses depend strongly on the functional, and whose real carriers often hop as small polarons."}}, "run_times": {"this_property": ["r²SCAN single point with band energies, 6 runs (20 atoms, 160 k-points, spin-polarised): from 22 s (bands at 1 k-point) to 54 s (bands at 190 k-points) on 16 vCPUs (AMD EPYC), summing to 4.3 min.", "BoltzTraP2, band interpolation and Boltzmann transport (20 atoms, 6 bands, 558 irreducible k-points): 11 s on 4 vCPUs (AMD EPYC).", "Together these used 69 vCPU-minutes."]}}